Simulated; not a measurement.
{"formula": "Ac4Co3FeO12", "space_group": "P-1", "property": "effective masses", "method": {"name": "r²SCAN+U without spin–orbit coupling or phonons, as the bare bands' conductivity masses, averaged over each edge's carriers at 300 K", "program": "The DFT code and BoltzTraP2 26.3.1", "known_error": "We have no test on magnets, whose masses depend strongly on the functional and the U."}, "notes": ["A carrier's mass is the harmonic mean over directions.", "The distance to the next band is the least at one k-point, among the states within 0.1 eV of the edge.", "A density-of-states mass is that of one band with both spins which would hold as many carriers.", "Spin–orbit coupling on its heavy atoms can change the masses markedly.", "The moments are held in their order, which a real crystal may have lost at 300 K. Another order, even of nearly the same energy, can halve or double a heavy mass.", "The calculated cell is nearly 4 copies of a smaller one. That folds the bands, so the next band can be the same one, brought from another wavevector.", "These masses can depend strongly on the U, and with the same U two codes differed by a quarter in one of our tests. Real carriers in such a crystal may hop as small polarons, which are left out.", "The remaining notes are on the crystal's structure and ground state.", "In our tests on oxides, the gap in r²SCAN with a U missed measured ones by 0.5 eV on average, and was about as often too wide as too narrow.", "r²SCAN+U can choose the wrong magnetic order, or give one to a crystal that really has none."], "caution": "Some of these results are doubtful; see the notes after them.", "structure": {"cell": {"a": 5.532, "b": 5.555, "c": 7.87, "alpha": 90.05, "beta": 89.81, "gamma": 89.97}, "sites": [["Co", "1a", 0, 0, 0], ["Co", "1b", 0, 0, 0.5], ["Co", "1e", 0.5, 0.5, 0], ["Fe", "1h", 0.5, 0.5, 0.5], ["Ac", "2i", -0.0008, 0.4975, 0.2492], ["Ac", "2i", 0.5013, 0.0012, 0.751], ["O", "2i", -0.0019, 0.0226, 0.2553], ["O", "2i", 0.2315, 0.7362, 0.4876], ["O", "2i", 0.2503, 0.266, 0.99], ["O", "2i", 0.264, 0.2313, 0.5098], ["O", "2i", 0.2651, 0.749, 0.0123], ["O", "2i", 0.4979, 0.5211, 0.7526]], "relaxed_in": "r²SCAN+U (U = 2.3 eV on Co and 2.5 eV on Fe)", "starting_structure": "a guess, made by putting other elements into another crystal's structure, and relaxing or resizing it with learned potentials"}, "values": {"electron_mass_mₑ": 0.88, "electron_masses_by_direction_mₑ": {"along c": 0.42, "along a": 1.8, "along b": 2.1}, "electron_density_of_states_mass_mₑ": 0.79, "effective_density_of_conduction_states_at_300_K_per_cm3": 1.8e+19, "distance_to_the_next_conduction_band_of_its_spin_eV": 0.59, "distance_to_the_conduction_bottom_of_the_other_spin_eV": 0.99, "hole_mass_mₑ": 0.51, "hole_masses_by_direction_mₑ": {"at 3° from c": 0.38, "at 21° from [110]": 0.59, "at 21° from [1−10]": 0.63}, "hole_density_of_states_mass_mₑ": 0.94, "effective_density_of_valence_states_at_300_K_per_cm3": 2.3e+19, "distance_to_the_next_valence_band_of_its_spin_eV": 0.03, "distance_to_the_valence_top_of_the_other_spin_eV": 0.28}, "ground_state": {"method": "r²SCAN+U", "program": "dft", "energy_above_hull_meV_per_atom": 6, "magnetic_order": "ferromagnetic"}, "notes_on_the_results": {"notes": ["The gap of these bands, 0.28 eV, is well under HSE06's, 1.83, but HSE06 can overstate the gaps of such compounds, so either may be the nearer.", "The real crystal may be a metal, without these band edges."]}, "run_times": {"this_property": ["r²SCAN+U single point with band energies, 5 runs (20 atoms, 196 k-points, spin-polarised): from 3.9 min (bands at 110 k-points) to 6.1 min (bands at 273 k-points) on 16 vCPUs (Intel Xeon), summing to 25 min.", "BoltzTraP2, band interpolation and Boltzmann transport (20 atoms, 8 bands, 639 irreducible k-points): 11 s on 4 vCPUs (AMD EPYC).", "Together these used 6.7 vCPU-hours."]}}